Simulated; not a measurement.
{"formula": "Ta3Nb2B6", "space_group": "Cmmm", "property": "optical response and colour of a metal", "method": {"name": "r²SCAN", "program": "dft", "known_error": "In our tests on 21 metals, its reflectance near 633 nm missed the measured one by 4 percentage points in the median, but by 19 to 28 in copper, TiN and AuAl₂, and in an earlier test by 38 in VN."}, "notes": ["The spectrum is that of independent particles, without local fields or spin–orbit coupling. The free electrons' damping isn't calculated, but taken as 0.1 eV. The transitions between bands are smeared by 0.1 eV, and their lifetimes, which would smooth peaks and dips, are left out.", "A reflectance is a flat surface's at normal incidence, and the colour is that of its mirror reflection in daylight. They and ε are means over polarisations. The film is free-standing and has that mean ε, and the sunlight is AM1.5G. The sphere is far smaller than the wavelength, and a value for a range is a mean over photon energy.", "The lowest plasmon is taken as the first energy at which ε₁ rises through zero with an ε₂ under 2, or under 5 if that zero is sharp. The strongest peak of energy loss can lie far higher. Over 8 eV ε₁ often grazes zero, so the plasmon can be many eV wide, and another zero could have counted. Its energy hasn't been tested against measurement."], "values": {"unscreened_plasma_energy_of_free_electrons_eV": 5.21, "least_unscreened_plasma_energy_over_polarisations_eV": 5.03, "polarisation_of_plasmon_and_onset": "none, as they are those of the mean ε", "lowest_plasmon_eV": 23.51, "interband_onset_eV": null, "reflectance_percent": {"450 nm": 47, "550 nm": 52, "633 nm": 55, "650 nm": 56}, "permittivity_at_633_nm": {"ε1": -1.5, "ε2": 20}, "interband_ε2": {"0.5 eV": 68, "0.75 eV": 47, "1 eV": 33, "1.25 eV": 28, "1.5 eV": 25, "2 eV": 19, "3 eV": 14, "5 eV": 12}, "plasmonic_quality_−ε1/ε2_at_633_nm": 0.07, "colour_CIELAB": {"L*": 77, "a*": 1, "b*": 6, "C*": 6}, "sunlight_absorbed_by_an_opaque_piece_percent": 40, "daylight_through_a_10_nm_film_percent": 25, "width_of_hyperbolic_range_eV": 0.0, "absorption_of_a_small_sphere_in_water_um2_per_um3": {"400 to 700 nm": 15, "700 to 1350 nm": 5.2}, "mean_interband_ε2_from_800_to_2500_nm": 38}, "structure": {"cell": {"a": 3.147, "b": 22.725, "c": 3.292}, "sites": [["Ta", "2a", 0, 0, 0], ["Ta", "4j", 0, 0.1944, 0.5], ["Nb", "4i", 0, 0.3857, 0], ["B", "4i", 0, 0.2731, 0], ["B", "4j", 0, 0.0818, 0.5], ["B", "4j", 0, 0.4605, 0.5]], "relaxed_in": "r²SCAN", "starting_structure": "a calculated one from the Open Quantum Materials Database"}, "ground_state": {"method": "r²SCAN", "program": "dft", "energy_above_hull_meV_per_atom": 11, "magnetic_order": "none"}, "notes_on_the_results": {"notes": ["The free electrons' plasma energy is 5.21 eV (5.4 along a, 5.2 along b and 5.0 along c). The mean ε₁ first rises through zero at 2.12 eV, but with an ε₂ of 19 that is too damped to count as a plasmon. The lowest zero that is sharp, or has little loss, is the plasmon at 23.51 eV.", "The mean ε₂ of the transitions between bands is already over 1 at 0.3 eV, the lowest energy that is looked at, so no onset is given. A clear window, in which it stays under 1 just above the plasmon, is looked for only where the plasmon lies under 5 eV.", "At 633 nm, by axis, ε is −4.9 + 18i along a, −0.77 + 22i along b and 1.3 + 20i along c. Depending on the polarisation, it reflects 58% along a, 56% along b and 53% along c, a contrast of 5 points.", "The absorption of a small sphere of it in water has no strong, clear peak between 0.5 and 5 eV, but rises to 39 μm² per μm³ by 5 eV. The sphere's plasmon needs ε₁ near −3.5 and a small ε₂.", "From 5.28 eV to 6.71 eV, ε₁ is negative for one polarisation and positive for another, and that is the widest of several such stretches. But to count as hyperbolic it has to be larger in size than ε₂ in both, and no such range is 0.05 eV wide. Within that stretch it comes nearest at 6.20 eV, where ε is 1.9 + 9.7i along a, 0.50 + 9.4i along b and −2.0 + 9.8i along c."]}, "run_times": {"this_property": ["r²SCAN single point with independent-particle optics (11 atoms, 630 k-points, 65 empty bands): 28 min on 4 vCPUs (AMD EPYC)."]}}